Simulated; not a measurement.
{"formula": "HfZr3Mn8", "space_group": "R3m", "property": "plasma frequency and Fermi velocity", "method": {"name": "r²SCAN", "program": "The DFT code and BoltzTraP2 26.3.1", "known_error": "In our tests on 28 metals, its plasma frequencies missed the measured ones by 13% in the median and were mostly too high, most of all in the magnets Fe and FeSn, at 1.7 and 2.6 times the measured."}, "notes": ["BoltzTraP2 interpolated the bands from 775 irreducible k-points. The sums over the Fermi surface are at 300 K, without spin–orbit coupling, averaged over magnetic domains. The plasma frequency is Drude's, unscreened. All electrons are taken to have one mean free path λ, which isn't calculated. Correlations that make electrons heavier are left out.", "These are the figures of the magnetic order that is given, and can change much with that order.", "The remaining notes are on the crystal's structure and ground state.", "r²SCAN can give a metal moments that are too large, or that the real one lacks, and can choose the wrong order.", "r²SCAN's large moments on Mn made several metals' volumes over 5% too large in our tests."], "caution": "The crystal's structure or ground state is in some doubt; see the notes after the results.", "structure": {"cell": {"a": 5.174, "c": 25.456}, "sites": [["Hf", "3a", 0, 0, 0], ["Zr", "3a", 0, 0, 0.1234], ["Zr", "3a", 0, 0, 0.4996], ["Zr", "3a", 0, 0, 0.624], ["Mn", "3a", 0, 0, 0.3123], ["Mn", "3a", 0, 0, 0.8109], ["Mn", "9b", 0.1663, 0.8337, 0.8954], ["Mn", "9b", 0.1667, 0.8333, 0.3944]], "relaxed_in": "r²SCAN", "starting_structure": "a calculated one from the Alexandria database"}, "values": {"plasma_frequency_eV": 2.04, "rms_fermi_velocity_1e5_m_per_s": 1.94, "resistivity_times_mean_free_path_1e-16_ohm_m2": 24.7, "lowest_plasma_frequency_eV": 1.84, "highest_plasma_frequency_eV": 2.13, "resistivity_times_mean_free_path_along_best_axis_1e-16_ohm_m2": 23.0, "resistivity_times_mean_free_path_along_worst_axis_1e-16_ohm_m2": 28.7, "spin_polarisation_of_current_percent": -4}, "ground_state": {"method": "r²SCAN", "program": "dft", "energy_above_hull_meV_per_atom": 35, "magnetic_order": "ferrimagnetic", "kind_of_order_is_decided_in_this_method": false}, "notes_on_the_results": {"notes": ["The plasma frequency is 2.13 eV in the ab plane and 1.84 along c, with a root mean square of 2.04.", "The resistivity times λ is 23.0 × 10⁻¹⁶ Ω m² in the ab plane and 28.7 along c, with a harmonic mean of 24.7.", "The mean plasma frequency is 1.42 eV for the majority spin and 1.47 eV for the minority spin, which add in squares. In these sums the two spins have 0.38 and 0.32 states per eV and atom, with root-mean-square velocities of 1.83 and 2.07 × 10⁵ m/s. With one relaxation time, the current's spin polarisation is 4%, in favour of the minority spin.", "The remaining notes are on the crystal's structure and ground state.", "The magnetic order is undecided, since the lowest states are too close to rank with confidence.", "In its magnetic order, a distortion strains the crystal by up to 1.7% and shifts atoms by up to 0.10 Å, which is averaged out in the structure that is given."]}, "run_times": {"this_property": ["r²SCAN single point with band energies, 6 runs (12 atoms, 480 k-points, spin-polarised): from 58 s (bands at 115 k-points) to 1.8 min (bands at 320 k-points) on 16 vCPUs (AMD EPYC), summing to 8.9 min.", "BoltzTraP2, band interpolation and Boltzmann transport, 3 runs (12 atoms, 18 bands): from 9 s (115 irreducible k-points) to 12 s (775 irreducible k-points) on 4 vCPUs (AMD EPYC), summing to 30 s.", "Together these used 2.4 vCPU-hours."]}}